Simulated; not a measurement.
{"formula": "Mg5AuIn", "space_group": "P4/mmm", "property": "relaxed structure and formation energy", "method": {"name": "r²SCAN", "program": "our DFT code", "known_error": "On alloys and other crystals with few anions or none in our tests, it missed measured formation enthalpies by 0.05 eV per atom and volumes by 1.5% on average. Its competing phases and elements may have used one too. Put on one zero, their energies agreed within 0.13 meV per atom in nine of ten, but about one magnetic run in fifty ended in another state."}, "notes": ["A learned potential took the relaxation's first steps, and DFT finished it. No distortion of lower symmetry was looked for, except any that an order of spins or orbitals brings, so the crystal may be unstable against one.", "The values with spin–orbit coupling rest on a further run, with no atom moved. All the others leave it out. In our tests on six compounds, our DFT code and VASP differed by 0.01 eV per atom on average in the coupling's effect on the formation energy.", "The hull is built from a list of measured and predicted phases of these elements, in the same method. Most of those were relaxed by a learned potential and then loosely by DFT, which in a few left the potential's cell as it was.", "In our tests the cohesive energies of 22 transition metals missed by 0.4 eV per atom on average, and a compound carries its elements' errors in proportion.", "The states at the Fermi level are averaged over about 0.1 eV.", "A label such as Mg1 counts that element's sites, in the structure's order.", "The formation energy is relative to hcp Mg, fcc Au and tetragonal In.", "Our list of phases has no other structure of this formula, so none was compared."], "structure": {"cell": {"a": 4.611, "c": 7.126}, "sites": [["Mg", "1a", 0, 0, 0], ["Mg", "4i", 0, 0.5, 0.2904], ["Au", "1b", 0, 0, 0.5], ["In", "1c", 0.5, 0.5, 0]], "relaxed_in": "r²SCAN", "before_relaxation": {"source": "a calculated one from the Alexandria database", "space_group": "P4/mmm", "cell": {"a": 4.633, "c": 7.256}, "sites": [["Mg", "1a", 0, 0, 0], ["Mg", "4i", 0, 0.5, 0.2917], ["Au", "1b", 0, 0, 0.5], ["In", "1c", 0.5, 0.5, 0]]}}, "values": {"formation_energy_eV_per_atom": -0.302, "energy_above_hull_meV_per_atom": 1, "cohesive_energy_eV_per_atom": 2.36, "band_gap_eV": 0.0, "states_at_fermi_level_per_eV_per_atom": 0.31, "unenhanced_sommerfeld_coefficient_mJ_per_K2_per_mol_of_atoms": 0.73, "density_g_per_cm3": 4.75, "volume_Å3_per_atom": 21.65, "magnetic_order": "none", "formation_energy_with_spin_orbit_eV_per_atom": -0.314, "band_gap_with_spin_orbit_eV": 0.0, "states_at_fermi_level_with_spin_orbit_per_eV_per_atom": 0.31, "dimensions_of_bonding": 3, "is_polar": false, "nearest_neighbours_Å": {"Mg–Au": 2.75, "Mg–Mg": 2.99, "Mg–In": 3.1}, "neighbours": {"Mg1": "8 Mg at 3.10 Å and 4 In at 3.26 Å", "Mg2": "2 Au at 2.75 Å, 7 Mg (1 at 2.99, 2 at 3.10 and 4 at 3.26 Å) and 2 In at 3.10 Å", "Au": "8 Mg at 2.75 Å [cube]", "In": "12 Mg (8 at 3.10 and 4 at 3.26 Å) [cuboctahedron]"}, "lowest_mixture_of_other_formulas": [{"formula": "Mg3Au", "space_group": "P6_3cm", "share_of_atoms": 0.571, "formation_energy_eV_per_atom": -0.434, "structure_is_from": "the Materials Project"}, {"formula": "Mg2In", "space_group": "P-62m", "share_of_atoms": 0.429, "formation_energy_eV_per_atom": -0.13, "structure_is_from": "the Materials Project"}], "energy_above_that_mixture_meV_per_atom": 1}, "notes_on_the_results": {"notes": ["The relaxed crystal is itself among the listed phases, one from Alexandria.", "No moments survive from a start with parallel spins."]}, "run_times": {"relaxation_and_ground_state": ["The learned potential PET-MAD, first guess at the structure, which DFT may not use (7 atoms): 12 s on 4 vCPUs (AMD EPYC).", "Our DFT code, r²SCAN single point, 4 runs (7 atoms): from 6 s (216 k-points, light settings) to 17 s (216 k-points, spin-polarised, light settings) on 4 vCPUs (AMD EPYC), summing to 43 s.", "Our DFT code, r²SCAN relaxation (7 atoms, 256 k-points, 5 steps): 13 s on 4 vCPUs (AMD EPYC).", "Our DFT code, r²SCAN relaxation (7 atoms, 576 k-points, 5 steps): 13 s on 16 vCPUs (AMD EPYC).", "Our DFT code, r²SCAN single point with band energies (7 atoms, 294 k-points, bands at 157 k-points): 24 s on 4 vCPUs (AMD EPYC).", "Our DFT code, r²SCAN single point with density of states (7 atoms, 128 k-points, 1,024-point k-mesh for the density of states): 19 s on 4 vCPUs (AMD EPYC).", "Our DFT code, r²SCAN+SOC single point with density of states (7 atoms, 128 k-points, 1,024-point k-mesh for the density of states): 16 s on 16 vCPUs (AMD EPYC).", "Together these used 15 vCPU-minutes."]}}